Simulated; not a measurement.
{"formula": "Sr2La2CoW2O12", "space_group": "R-3m", "property": "magnetic ordering temperature, exchange couplings and magnons", "method": {"name": "r²SCAN+U (U = 2.3 eV on Co and 3 eV on W) fit to collinear orders' energies, with a classical Monte Carlo", "program": "The DFT code and UppASD 6.0.2", "known_error": "On oxides and fluorides with a U it was mostly too low, and came within a quarter of the measured ordering temperature for 7 of 9 in our first test but only 1 of 11 in a second, where it gave 0.1 to 2 times the measured one, and it was far too high for a ferromagnetic iodide."}, "notes": ["These values belong to the calculated collinear order, which may well not be the real one, and another order would have others.", "The couplings are from the energies of collinear orders, with the relaxed crystal held. 6 runs were made, in cells of up to 38 atoms. The k-meshes have 16 points.", "The Curie–Weiss temperature is much rougher than an ordering temperature, and can have the wrong sign where couplings compete.", "A coupling's neighbours are the number of such pairs that an atom of its first site has, on average.", "With the same couplings, quantum spins S would have mean-field and Curie–Weiss temperatures (S + 1)/S times as large as these classical ones.", "With a U the couplings and magnons may still be too strong. Classical spins order too low, which can hide that in the temperature.", "The values leave out spin–orbit coupling.", "The remaining notes are on the crystal's structure and ground state.", "In our tests on oxides, the gap in r²SCAN with a U missed measured ones by 0.5 eV on average, and was about as often too wide as too narrow.", "r²SCAN+U can choose the wrong magnetic order, or give one to a crystal that really has none."], "caution": "Some of these results are doubtful; see the notes after them.", "structure": {"cell": {"a": 5.587, "c": 26.788}, "sites": [["Sr", "6c", 0, 0, 0.1356], ["La", "6c", 0, 0, 0.2923], ["Co", "3a", 0, 0, 0], ["W", "6c", 0, 0, 0.4222], ["O", "18h", 0.1558, 0.8442, 0.6261], ["O", "18h", 0.1651, 0.8349, 0.212]], "relaxed_in": "r²SCAN+U (U = 2.3 eV on Co and 3 eV on W)", "starting_structure": "a calculated one from the Open Quantum Materials Database"}, "values": {"curie_temperature_K": 0.33, "mean_field_temperature_K": 0.68, "curie_weiss_temperature_K": 0.68, "model_keeps_the_order": true, "magnon_bandwidth_meV": 0.18, "mean_spins_with_what_they_induce_μB": {"Co": 3.0}, "chief_couplings": [{"pair": "Co–Co", "distance_Å": 5.59, "neighbours": 6, "J_meV": 0.03}]}, "ground_state": {"method": "r²SCAN+U", "program": "dft", "energy_above_hull_meV_per_atom": 37, "magnetic_order": "ferromagnetic", "kind_of_order_is_decided_in_this_method": false}, "notes_on_the_results": {"notes": ["They are fitted to E = −Σ J e·e over pairs of unit vectors, so a positive J favours parallel spins. There are 2 couplings, out to 9.5 Å, which take in those of longer bonds. Of the couplings, 1 is too small to tell from none, and taken as none. The fit misses the energies by 0.00 meV per spin, where those energies span 0.12 meV per spin.", "All of one atom's couplings add up to: Co +0.18 meV.", "In the model this order is stable against every small turn, so no spiral, canting or other order lies lower.", "Its layers or chains are hardly coupled, or their couplings cancel, and a lone layer or chain of such spins never quite orders. So the Monte Carlo's figure is only an estimate: the temperature at which the order spreads across the finite sample that was simulated, or across one of its layers. Whether and where the real crystal orders would depend on its anisotropy and on quantum fluctuations, which are left out.", "The magnons are from linear spin-wave theory without anisotropy, and some spins twist almost freely, at least in one direction, so no stiffness is given for the long waves.", "The remaining notes are on the crystal's structure and ground state.", "The magnetic order is undecided, since the lowest states are too close to rank with confidence.", "The gap depends on the order: in r²SCAN+U and on the same k-points, another state, with opposed spins and no net moment, has a gap that is 0.20 eV wider."]}, "run_times": {"this_property": ["r²SCAN+U single point, 4 runs (38 atoms, 16 k-points, spin-polarised): 19 to 36 s each on 16 vCPUs (AMD EPYC), summing to 1.8 min.", "r²SCAN+U single point, 2 runs (38 atoms, 16 k-points, spin-polarised): 25 to 75 s each on 4 vCPUs (AMD EPYC).", "UppASD, classical Heisenberg Monte Carlo temperature scan with the model's ground state and spin waves (1 spin and 3 couplings per cell, supercells of some thousands of spins): 18 s on 16 vCPUs (Intel Xeon).", "Together these used 40 vCPU-minutes."]}}